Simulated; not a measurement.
{"material": "amorphous Ge₂₄Sn₁₁Se₃₈Te₂₇", "nominal_atomic_percent": {"Ge": 24.0, "Se": 38.0, "Sn": 11.0, "Te": 27.0}, "how_its_cells_were_made": "A learned potential (a NEP) cooled 6 melts of about 100 atoms (starting temperature 1200 K) at 0.7 K/ps, under 0.3 GPa, and another, PET-MAD, annealed them. VASP, in r²SCAN+rVV10 without spin, then relaxed each glass's atoms and volume at 0 K. The melts were cooled under a load, which was chosen to bring six trial glasses near their measured densities. So fast a quench leaves more disorder than a real glass has, and the composition may really crystallise or unmix.", "cell": "Number 1 of 6. One cell's values scatter about the glass's.", "atoms_in_the_cell": {"Ge": 24, "Se": 38, "Sn": 11, "Te": 27}, "structure": {"method": "A learned potential's quench, last relaxed in r²SCAN+rVV10 by our DFT code.", "cubic_cell_side_angstrom": 14.561, "positions_angstrom": {"Ge": [[0.31, 8.88, 2.32], [2.54, 2.37, 0.95], [8.52, 14.08, 6.16], [1.64, 8.53, 9.61], [1.97, 3.22, 9.09], [12.0, 9.95, 0.36], [12.75, 9.71, 10.77], [1.07, 11.63, 4.63], [7.6, 8.9, 14.39], [13.08, 8.1, 7.58], [9.82, 2.91, 2.79], [8.28, 5.12, 14.16], [8.4, 6.27, 10.49], [5.61, 8.95, 9.96], [13.69, 2.97, 2.01], [10.57, 1.6, 8.91], [11.43, 12.43, 12.64], [1.28, 0.26, 4.92], [4.66, 5.7, 9.12], [1.6, 5.6, 1.71], [9.65, 7.61, 6.98], [3.76, 8.43, 0.9], [4.62, 10.17, 3.72], [8.34, 6.04, 3.26]], "Se": [[0.52, 1.16, 1.39], [2.74, 9.97, 5.27], [10.42, 5.31, 2.44], [5.12, 8.87, 7.66], [8.34, 7.96, 4.69], [11.56, 8.81, 5.92], [6.27, 11.08, 5.2], [14.25, 6.19, 6.79], [2.77, 6.55, 14.44], [1.2, 7.04, 3.54], [4.85, 7.93, 2.99], [10.24, 14.53, 10.61], [13.79, 10.29, 3.86], [7.15, 6.63, 1.16], [13.83, 3.5, 4.3], [6.93, 5.5, 8.43], [8.99, 1.69, 7.07], [2.05, 10.11, 1.26], [10.44, 3.7, 10.02], [0.32, 4.47, 10.23], [5.13, 9.38, 13.85], [11.0, 9.84, 12.72], [7.04, 12.97, 7.56], [2.21, 3.74, 6.78], [4.99, 11.13, 10.71], [7.12, 4.36, 4.31], [2.94, 3.93, 2.69], [6.54, 0.72, 9.93], [14.15, 4.86, 0.67], [7.78, 0.1, 3.96], [11.65, 2.1, 1.22], [4.25, 7.23, 10.92], [4.16, 3.57, 9.96], [1.62, 13.2, 3.05], [7.8, 8.74, 10.74], [13.27, 7.98, 0.85], [0.01, 9.83, 8.09], [0.67, 12.91, 6.52]], "Sn": [[12.55, 6.12, 4.48], [7.91, 12.91, 10.2], [0.92, 11.38, 12.75], [11.78, 3.44, 12.47], [9.48, 1.6, 12.89], [12.73, 4.63, 8.5], [5.51, 13.45, 4.14], [4.24, 11.48, 7.21], [6.15, 6.46, 5.82], [1.81, 0.89, 12.08], [11.48, 2.12, 5.16]], "Te": [[7.92, 10.76, 1.79], [12.96, 1.7, 7.8], [13.59, 0.45, 12.13], [3.04, 6.17, 7.11], [4.87, 11.97, 1.83], [4.57, 0.79, 0.88], [11.85, 12.46, 7.9], [6.65, 4.92, 12.2], [10.55, 5.03, 6.42], [0.3, 8.63, 12.13], [9.58, 13.81, 0.04], [7.92, 2.83, 0.78], [10.31, 9.37, 2.2], [10.56, 5.97, 13.28], [6.64, 1.35, 12.34], [2.11, 0.61, 9.31], [2.54, 11.18, 9.88], [13.74, 12.6, 10.66], [11.84, 14.03, 3.7], [3.04, 13.57, 13.81], [10.49, 12.42, 5.43], [3.97, 0.61, 5.59], [13.24, 12.23, 0.2], [2.58, 3.37, 13.09], [7.03, 13.25, 13.67], [11.75, 7.27, 9.69], [10.05, 10.78, 9.1]]}}, "density": {"method": "The volume that VASP's r²SCAN+rVV10 gave after the learned potential's quench.", "known_error": "It was about 4% under the measured density in 32 chalcogenide glasses and films.", "g_per_cm3": 5.11}, "thermal_conductivity": {"method": "Calculated by the harmonic theory of Allen and Feldman, in r²SCAN+rVV10 without spin, by our plane-wave PAW DFT code. That relaxed the cell's atoms again at its volume, to 0.003 eV/Å, and found its force constants by perturbation theory, at 300 eV and Γ. They were interpolated to 4×4×4 wavevectors. The long-ranged forces of the Born charges are left out in this cell, where the filled and empty levels at that k-point, which may be a defect's, lie within 0.5 eV, and the levels there are smeared by 0.05 eV. A mode's diffusivity sums its couplings to the others by the heat flux, and we gave that sum's delta function a Gaussian's standard deviation of 0.34 meV, which is four spacings of the lower half of the modes. The modes have Bose–Einstein statistics, and the structure is frozen at every temperature. Anharmonicity, the long free paths of sound waves, any electrons' heat and a film's interfaces are left out.", "known_error": "It usually reads low, and it failed its check on changes. For about 35 chalcogenide glasses and films at room temperature, it gave a median of about 0.75 of the measured value, and 0.6 to 1.15 for eight in ten. Most bulk selenides read about 0.7, as did Ge₂Sb₂Te₅, the best-measured film, while one laboratory's films and two Te-rich glasses mostly read high. It followed the changes among bulk Ge–Ga–Se glasses, but among like tellurides it did worse than assuming none. Other temperatures are unchecked, and many such glasses soften or crystallise below 600 K.", "at_300_k_w_per_m_k": 0.137, "along_x_y_and_z_at_300_k_w_per_m_k": [0.143, 0.124, 0.145], "by_temperature_w_per_m_k": {"100 K": 0.128, "150 K": 0.133, "200 K": 0.136, "250 K": 0.137, "300 K": 0.137, "400 K": 0.138, "500 K": 0.138, "600 K": 0.138}}, "run_times": ["r²SCAN+rVV10 relaxation, perturbation theory and Allen–Feldman sums in our DFT code (100 atoms): 1,017 s on 16 vCPUs (AMD EPYC)."]}